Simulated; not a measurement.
{"formula": "CaGa2As2O7", "space_group": "R32", "property": "electronic permittivity and Born charges", "method": {"name": "HSE06 perturbation theory, with the ions held, on the structure from r²SCAN", "program": "dft", "known_error": "In our tests of HSE06 on 19 crystals without moments, the electronic permittivity was typically 2% from the measured one, and at worst 35% too low."}, "notes": ["The indices and the reflectance, at normal incidence, hold well below the gap and above the vibrations, and the polarisability is by Clausius and Mossotti's relation. A single permittivity is a mean over directions, and the single index and the reflectance follow from the mean electronic permittivity. The principal indices are listed lowest first, and the birefringence is their spread.", "Tensors have x along a and y in the plane of a and b, and a Born tensor is that of the atom at its site's listed position, with a row for each direction of the field. An element's sites are numbered in the structure's order.", "The structure's stability wasn't tested in HSE06.", "The remaining notes are on the crystal's structure and ground state.", "The gap in r²SCAN is typically 20 to 30% too narrow, by our tests."], "values": {"electronic_permittivity": 3.05, "refractive_index": 1.75, "principal_refractive_indices": [1.671, 1.784, 1.784], "birefringence": 0.114, "reflectance_below_the_gap": 0.074, "electronic_polarisability_Å3_per_formula_unit": 17.7, "electronic_permittivity_tensor": [[3.18, 0, 0], [0, 3.18, 0], [0, 0, 2.79]], "born_charges_e": [{"site": "Ca", "mean": 2.6, "tensor": [[2.44, 0, 0], [0, 2.44, 0], [0, 0, 2.91]]}, {"site": "Ga", "mean": 2.81, "tensor": [[2.94, 0.34, 0], [-0.34, 2.94, 0], [0, 0, 2.55]]}, {"site": "As", "mean": 2.45, "tensor": [[2.83, 0.26, 0], [-0.26, 2.83, 0], [0, 0, 1.69]]}, {"site": "O1", "mean": -1.91, "tensor": [[-1.5, 0, 0], [0, -1.5, 0], [0, 0, -2.73]]}, {"site": "O2", "mean": -1.87, "tensor": [[-1.43, 0.31, 0.49], [0.32, -2.73, -0.68], [0.4, -0.1, -1.44]]}]}, "structure": {"cell": {"a": 5.174, "c": 23.58}, "sites": [["Ca", "3a", 0, 0, 0], ["Ga", "6c", 0, 0, 0.425], ["As", "6c", 0, 0, 0.2317], ["O", "3b", 0, 0, 0.5], ["O", "18f", 0.0264, 0.3103, 0.2704]], "relaxed_in": "r²SCAN", "starting_structure": "a calculated one from the Open Quantum Materials Database"}, "ground_state": {"method": "r²SCAN", "program": "dft", "energy_above_hull_meV_per_atom": 21, "magnetic_order": "none"}, "run_times": {"this_property": ["HSE06 single point (12 atoms, 16 k-points): 11 s on 16 vCPUs (AMD EPYC).", "HSE06 DFPT permittivity and Born charges with their ground state (12 atoms, 16 k-points, further k-points of its own for the field's response): 19 s on 16 vCPUs (AMD EPYC).", "Together these used 8.0 vCPU-minutes."]}}